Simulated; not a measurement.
{"formula": "Fe2VGa", "space_group": "P4/mmm", "property": "altermagnetism and spin splitting", "method": {"name": "r²SCAN", "program": "dft", "known_error": "Its classing of a given order agreed with a second analysis for all 137 antiferromagnets in our tests, so it is as sure as the calculated order and structure."}, "notes": ["The remaining notes are on the crystal's structure and ground state.", "r²SCAN puts the magnetic metals Cr, Fe and Co too low in energy beside many of their compounds, so one that has been made can seem unstable, most of all where that element is among its competing phases.", "r²SCAN can give a metal moments that are too large, or that the real one lacks, and can choose the wrong order."], "caution": "The crystal's structure or ground state is in some doubt; see the notes after the results.", "values": {"is_altermagnet": false, "largest_spin_moment_within_a_sphere_μB": 2.23, "best_other_order_less_best_altermagnet_meV_per_magnetic_atom": -90}, "structure": {"cell": {"a": 4.046, "c": 2.99}, "sites": [["Fe", "2e", 0, 0.5, 0.5], ["V", "1a", 0, 0, 0], ["Ga", "1c", 0.5, 0.5, 0]], "relaxed_in": "r²SCAN", "starting_structure": "a calculated one from the Open Quantum Materials Database"}, "ground_state": {"method": "r²SCAN", "program": "dft", "energy_above_hull_meV_per_atom": 78, "magnetic_order": "antiferromagnetic"}, "notes_on_the_results": {"notes": ["In the calculated order, spins are parallel out to 2.86 Å, and opposed in all of the Fe–Fe pairs at 2.99 Å and in none at 4.05 Å. The real crystal's pattern can be another.", "It isn't an altermagnet, since a translation takes one spin's atoms to the other's, which makes the two spins' bands the same at every k-point. Of the orders that were searched, the best altermagnet lies 90 meV per Fe higher. That compares the best order of each sort on the structure and k-points of the search's rougher runs, and so leaves out what each gains by relaxing.", "The remaining notes are on the crystal's structure and ground state.", "Another structure of this formula, one from the Materials Project in space group Fm-3m, lies 60 meV per atom below the crystal."]}}